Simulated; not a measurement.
{"formula": "Bi2S3", "space_group": "Pnma", "property": "the band gap in LAK, TASK, mTASK or HLE17, semilocal stand-ins for a hybrid", "method": {"name": "a meta-GGA made for gaps, starting from the crystal as relaxed in r²SCAN+rVV10", "program": "VASP 6.6.1", "settings": {"functional": "LAK"}, "run_in": "LAK", "in_general": "Each meta-GGA is self-consistent on the ground state's structure and magnetic order, without spin–orbit coupling. In our tests against measured gaps, mean errors for s–p semiconductors and wide-gap insulators were: TASK +0.1 and −0.5 eV, mTASK +0.4 and +0.5, LAK −0.2 and −2.4, HLE17 −0.3 and −1.7, and r²SCAN −0.6 and −2.5. All were low for oxides with empty d shells, and TASK averaged −0.7 in oxides and fluorides. VASP gives the levels, and our own scripts find the band edges. Any check in GPAW calls Libxc through a wrapper of our own for LAK and HLE17, and makes some of its PAW files afresh."}, "values": {"band_gap_in_LAK_in_eV": 1.91, "excess_of_the_least_direct_gap_over_the_band_gap_in_LAK_in_eV": 0.06}, "structure": {"cell": {"a": 11.361, "b": 3.987, "c": 11.076}, "sites": [["Bi", "4c", 0.0132, 0.25, 0.1742], ["Bi", "4c", 0.3393, 0.25, 0.9672], ["S", "4c", 0.0491, 0.25, 0.6286], ["S", "4c", 0.2141, 0.25, 0.3067], ["S", "4c", 0.3784, 0.25, 0.5573]], "relaxed_in": "r²SCAN+rVV10", "starting_structure": "a measured one from the Crystallography Open Database"}, "notes_on_the_results": {"notes": ["Band gap in LAK, by VASP, on the structure that r²SCAN+rVV10 gave: 1.91 eV, indirect, from a point near k = (0.33, 0, 0) to Γ. At their nearest, the two edges' k-points lie 0.18 Å⁻¹ apart. The least direct gap is 1.97 eV, at a point near k = (0, 0, 0.17). Here k is in the reciprocal axes of the conventional cell.", "Band gap in r²SCAN+rVV10 itself, by our DFT code in the ground state: 1.60 eV, indirect, from a point near k = (0.33, 0, 0) to Γ."]}, "run_times": {"this_calculation": ["VASP, LAK ground state and band-edge search (20 atoms, 20 k-points): 27 min on 16 vCPUs (AMD EPYC)."]}}